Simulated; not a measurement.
{"formula": "V5S4", "space_group": "I4/m", "property": "plasma frequency and Fermi velocity", "method": {"name": "r²SCAN", "program": "The DFT code and BoltzTraP2 26.3.1", "known_error": "In our tests on 28 metals, its plasma frequencies missed the measured ones by 13% in the median and were mostly too high, most of all in the magnets Fe and FeSn, at 1.7 and 2.6 times the measured."}, "notes": ["BoltzTraP2 interpolated the bands from 105 irreducible k-points. The sums over the Fermi surface are at 300 K, without spin–orbit coupling. The plasma frequency is Drude's, unscreened. All electrons are taken to have one mean free path λ, which isn't calculated. Correlations that make electrons heavier are left out.", "These are the figures of the magnetic order that is given, and can change much with that order.", "The remaining notes are on the crystal's structure and ground state.", "r²SCAN can give a metal moments that are too large, or that the real one lacks, and can choose the wrong order."], "structure": {"cell": {"a": 9.061, "c": 3.248}, "sites": [["V", "2a", 0, 0, 0], ["V", "8h", 0.3017, 0.3798, 0], ["S", "8h", 0.0641, 0.2697, 0]], "relaxed_in": "r²SCAN", "starting_structure": "a measured one from the Crystallography Open Database"}, "values": {"plasma_frequency_eV": 1.78, "rms_fermi_velocity_1e5_m_per_s": 2.54, "resistivity_times_mean_free_path_1e-16_ohm_m2": 40.6, "lowest_plasma_frequency_eV": 1.08, "highest_plasma_frequency_eV": 2.68, "resistivity_times_mean_free_path_along_best_axis_1e-16_ohm_m2": 19.0, "resistivity_times_mean_free_path_along_worst_axis_1e-16_ohm_m2": 94.2}, "ground_state": {"method": "r²SCAN", "program": "dft", "energy_above_hull_meV_per_atom": 96, "magnetic_order": "antiferromagnetic"}, "notes_on_the_results": {"notes": ["The plasma frequency is 1.08 eV in the ab plane and 2.68 along c, with a root mean square of 1.78.", "The resistivity times λ is 94.2 × 10⁻¹⁶ Ω m² in the ab plane and 19.0 along c, with a harmonic mean of 40.6."]}, "run_times": {"this_property": ["r²SCAN single point with band energies, 3 runs (18 atoms, 324 k-points, spin-polarised): from 47 s (bands at 105 k-points) to 68 s (bands at 50 k-points) on 16 vCPUs, summing to 2.9 min.", "BoltzTraP2, band interpolation and Boltzmann transport, 2 runs (18 atoms): 5 s (14 bands, 50 irreducible k-points) and 5 s (16 bands, 105 irreducible k-points) on 4 vCPUs (AMD EPYC).", "Together these used 46 vCPU-minutes."]}}